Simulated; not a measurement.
{"formula": "Cs2MgMnF6", "space_group": "R3m", "property": "refractive index and optical absorption", "method": {"name": "r²SCAN+U by independent particles, moved to HSE06's gap, without excitons, local fields, phonons or spin–orbit coupling", "program": "dft", "known_error": "We have no test on magnets, and in our tests on 54 other crystals with direct gaps over 1.2 eV, it missed the refractive index measured below the gap by 3% on average."}, "notes": ["In a magnet one shift for all transitions is crude, and those within an ion's own shell, which colour many such crystals, are missing.", "The onsets share the error of HSE06's gap. We have no test on such salts of divalent manganese, and in our tests on ten ionic halides without moments, to which it gave 4 to 6 eV, HSE06 was 1.1 to 2.6 eV narrower than the measured band gap.", "The remaining notes are on the crystal's structure and ground state.", "In our tests on five chlorides and bromides, the gap in r²SCAN with a U was up to 1.5 eV too narrow. We have tested no fluoride, whose gap may be several eV too narrow.", "r²SCAN+U can choose the wrong magnetic order, or give one to a crystal that really has none."], "caution": "Some of these results are doubtful; see the notes after them.", "values": {"refractive_index_at_long_wavelengths": 1.52, "electronic_permittivity": 2.32, "refractive_index_at_589_nm": 1.53, "birefringence_at_long_wavelengths": 0.002, "birefringence_at_589_nm": 0.002, "abbe_number": 83, "onset_of_direct_absorption_at_1_per_μm_eV": 6.72, "onset_above_band_gap_eV": 0.65, "onset_of_direct_absorption_at_10_per_μm_eV": 7.97, "direct_absorption_at_589_nm_per_μm": 0, "efficiency_of_an_ideal_solar_cell_0.5_μm_thick_by_direct_absorption_percent": 0.0}, "structure": {"cell": {"a": 6.207, "c": 29.868}, "sites": [["Cs", "3a", 0, 0, 0], ["Cs", "3a", 0, 0, 0.1531], ["Cs", "3a", 0, 0, 0.4133], ["Cs", "3a", 0, 0, 0.5679], ["Mg", "3a", 0, 0, 0.6915], ["Mg", "3a", 0, 0, 0.7827], ["Mn", "3a", 0, 0, 0.2864], ["Mn", "3a", 0, 0, 0.8772], ["F", "9b", 0.1385, 0.8615, 0.7388], ["F", "9b", 0.1697, 0.8303, 0.9117], ["F", "9b", 0.1724, 0.8276, 0.3246], ["F", "9b", 0.1914, 0.8086, 0.4918]], "relaxed_in": "r²SCAN+U (U = 1.7 eV on Mn)", "starting_structure": "a guess, made by putting other elements into another crystal's structure, and relaxing or resizing it with learned potentials"}, "ground_state": {"method": "r²SCAN+U", "program": "dft", "energy_above_hull_meV_per_atom": 0, "magnetic_order": "ferrimagnetic"}, "notes_on_the_results": {"notes": ["Every transition is moved up by 0.99 eV, which makes the least direct gap 6.08 eV, as in HSE06. That is also its band gap, to within 0.02 eV.", "The transition across r²SCAN+U's least direct gap, at Γ, is weak: its Kane energy 2|p|²/m is 0.06 eV, as a mean over polarisations (0.10 across c and 0.00 along c). That is summed over the 2 transitions within about 0.03 eV of the lowest. The first transition at that point whose mean Kane energy is 1 eV or more lies 1.88 eV higher.", "Direct absorption that is under 1 per μm, but can still matter in a thick piece, begins at the least direct gap of 6.08 eV.", "Some polarisation reaches 1 per μm at 6.70 eV, but from 6.85 to 7.03 eV none does, and only at 7.06 eV do they all. By axis, it is first reached at 6.70 eV across c and 7.03 eV along c. In between, the strongest absorption falls back to 0.20 per μm, at 6.94 eV.", "Up to 13 eV, the mean ε₂, smoothed by 0.1 eV, has a peak of 2.4 at 11.6 eV.", "A weaker band lies below the main absorption, and the onset at 1 per μm may be either's."]}, "run_times": {"this_property": ["HSE06 single point with band energies (20 atoms, 25 k-points, bands at 3 k-points, spin-polarised): 85 s on 16 vCPUs (Intel Xeon).", "r²SCAN+U single point with independent-particle optics (20 atoms, 196 k-points, 163 bands, k·p interpolation between the k-points, spin-polarised): 73 s on 16 vCPUs (Intel Xeon).", "r²SCAN+U single point with independent-particle optics (20 atoms, 196 k-points, 1 k-point for the optics, 52 empty bands, spin-polarised): 68 s on 16 vCPUs (Intel Xeon).", "Together these used 60 vCPU-minutes."]}}